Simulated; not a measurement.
{"material": "amorphous Lu₁O₁.₂₉N₀.₁₄ on GaN", "family": "amorphous insulators on GaN and silicon carbide", "design": {"channel": "GaN", "host": "Lu", "guest": null, "share": 0.3, "nitrogen": 0.1}, "what": "one periodic stack of amorphous Lu₁O₁.₂₉N₀.₁₄ and GaN(0001), with two interfaces", "formula": "Ga120Lu43H18N127O63", "method": "Quenched from the melt with the learned potential PET-MAD, and partly relaxed in r²SCAN with the channel's inner planes held. The barriers use this stack's line-up, HSE06 edges for the channel, and dielectric-dependent PBE0 edges for the vibrating glass. The channel is two mirrored halves, whose backs are capped with hydrogen and face each other across a gap.", "check_against_measurements": {"summary": "Barriers for holes were compared with 18 photoemission values from three groups, mostly of simple oxides on GaN. A change of insulator within one group's values was 0.63 eV off, against 1.03 eV for predicting no change, but among the metal oxides alone it was hardly better than predicting no change. Barriers for electrons failed the same check (1.6 eV off, no better than no change), and oxynitrides, the interface's own dipole and the other properties are unchecked.", "properties": {"barrier for holes": {"bar": "missed, with an error in a change of 0.63 eV, where 0.5 was allowed and predicting no change gives 1.03", "least_change_taken_as_resolved": "0.65 eV"}}, "failed": {"barrier for electrons": "an error in a change of 1.63 eV, against a bar of 0.50 and 1.60 for predicting no change"}}, "known_limit": "Against 12 measured cases on GaN and SiC, ten of this method's conduction edges were within about 0.8 eV, as often high as low. MgO's was about 3 eV too low, and that of an oxide of Al and Ti 1.5 eV too high. So a change in the barrier for electrons between insulators was no better than predicting none.", "caveats": ["By our own rule, a cell is partly crystallised if its cations' strongest Bragg peak is over half a perfect crystal's. Glassy ones have 0.15 to 0.4 of it, and some lie between.", "The hybrid's gaps of these glasses can miss those of real films by about 2 eV either way. Silica's is 9.9 eV against a measured 8.9 (Afanas'ev and Stesmans, 2000), and MgO's barriers on GaN are 2.3 eV for holes and 0.1 for electrons, against a measured 1.2 and 2.8 (Supardan and colleagues, 2019)."], "quench_ps": 13.8, "partly_crystallised": false, "strongest_bragg_peak_of_the_cations": 0.397, "barriers_ev": {"electrons": 1.492, "holes": -0.472}, "r2scan_gap_at_one_k_point_ev": 1.124, "largest_force_left_ev_angstrom": 0.188, "structure_from_learned_potential": {"lattice_angstrom": [[9.567, 5.524, 0.0], [-9.567, 5.524, 0.0], [0.0, 0.0, 45.529]], "sites_fractional": [["Ga", 0.9963, 0.5095, 0.6183], ["Ga", 0.1661, 0.8318, 0.6077], ["Ga", 0.998, 0.995, 0.6187], ["Ga", 0.1604, 0.3285, 0.616], ["Ga", 0.3344, 0.6673, 0.6149], ["Ga", 0.3294, 0.168, 0.617], ["Ga", 0.4982, 0.5001, 0.6076], ["Ga", 0.6653, 0.8348, 0.6178], ["Ga", 0.4993, 0.9979, 0.6175], ["Ga", 0.6623, 0.3306, 0.616], ["Ga", 0.83, 0.6671, 0.6174], ["Ga", 0.8357, 0.165, 0.6175], ["N", 0.168, 0.6659, 0.6006], ["N", 0.3339, 0.0026, 0.6028], ["N", 0.1623, 0.1634, 0.6021], ["N", 0.3291, 0.497, 0.6016], ["N", 0.4995, 0.8336, 0.6019], ["N", 0.4974, 0.3316, 0.6016], ["N", 0.6655, 0.6685, 0.6021], ["N", 0.8339, 0.9977, 0.6025], ["N", 0.6658, 0.1655, 0.6032], ["N", 0.8265, 0.4992, 0.6025], ["N", 0.997, 0.8293, 0.6014], ["N", 0.9971, 0.3389, 0.6033], ["Ga", 0.1662, 0.6643, 0.5578], ["Ga", 0.3358, 0.0022, 0.5586], ["Ga", 0.1655, 0.1658, 0.5595], ["Ga", 0.3307, 0.4992, 0.558], ["Ga", 0.5008, 0.8339, 0.5593], ["Ga", 0.5001, 0.3314, 0.5581], ["Ga", 0.6689, 0.6695, 0.5585], ["Ga", 0.8338, 0.0002, 0.5598], ["Ga", 0.6674, 0.1664, 0.5598], ["Ga", 0.8329, 0.5, 0.5596], ["Ga", 0.9978, 0.8334, 0.5583], ["Ga", 0.9988, 0.3339, 0.56], ["N", 0.0, 0.5, 0.5452], ["N", 0.1667, 0.8333, 0.5452], ["N", 0.0, 0.0, 0.5452], ["N", 0.1667, 0.3333, 0.5452], ["N", 0.3333, 0.6667, 0.5452], ["N", 0.3333, 0.1667, 0.5452], ["N", 0.5, 0.5, 0.5452], ["N", 0.6667, 0.8333, 0.5452], ["N", 0.5, 0.0, 0.5452], ["N", 0.6667, 0.3333, 0.5452], ["N", 0.8333, 0.6667, 0.5452], ["N", 0.8333, 0.1667, 0.5452], ["Ga", 0.0, 0.5, 0.5022], ["Ga", 0.1667, 0.8333, 0.5022], ["Ga", 0.0, 0.0, 0.5022], ["Ga", 0.1667, 0.3333, 0.5022], ["Ga", 0.3333, 0.6667, 0.5022], ["Ga", 0.3333, 0.1667, 0.5022], ["Ga", 0.5, 0.5, 0.5022], ["Ga", 0.6667, 0.8333, 0.5022], ["Ga", 0.5, 0.0, 0.5022], ["Ga", 0.6667, 0.3333, 0.5022], ["Ga", 0.8333, 0.6667, 0.5022], ["Ga", 0.8333, 0.1667, 0.5022], ["N", 0.1667, 0.6667, 0.4881], ["N", 0.3333, 1.0, 0.4881], ["N", 0.1667, 0.1667, 0.4881], ["N", 0.3333, 0.5, 0.4881], ["N", 0.5, 0.8333, 0.4881], ["N", 0.5, 0.3333, 0.4881], ["N", 0.6667, 0.6667, 0.4881], ["N", 0.8333, 1.0, 0.4881], ["N", 0.6667, 0.1667, 0.4881], ["N", 0.8333, 0.5, 0.4881], ["N", 0.0, 0.8333, 0.4881], ["N", 1.0, 0.3333, 0.4881], ["Ga", 0.1667, 0.6667, 0.4451], ["Ga", 0.3333, 1.0, 0.4451], ["Ga", 0.1667, 0.1667, 0.4451], ["Ga", 0.3333, 0.5, 0.4451], ["Ga", 0.5, 0.8333, 0.4451], ["Ga", 0.5, 0.3333, 0.4451], ["Ga", 0.6667, 0.6667, 0.4451], ["Ga", 0.8333, 1.0, 0.4451], ["Ga", 0.6667, 0.1667, 0.4451], ["Ga", 0.8333, 0.5, 0.4451], ["Ga", 0.0, 0.8333, 0.4451], ["Ga", 1.0, 0.3333, 0.4451], ["N", 0.0, 0.5, 0.4311], ["N", 0.1667, 0.8333, 0.4311], ["N", 0.0, 0.0, 0.4311], ["N", 0.1667, 0.3333, 0.4311], ["N", 0.3333, 0.6667, 0.4311], ["N", 0.3333, 0.1667, 0.4311], ["N", 0.5, 0.5, 0.4311], ["N", 0.6667, 0.8333, 0.4311], ["N", 0.5, 0.0, 0.4311], ["N", 0.6667, 0.3333, 0.4311], ["N", 0.8333, 0.6667, 0.4311], ["N", 0.8333, 0.1667, 0.4311], ["Ga", 0.0, 0.5, 0.3881], ["Ga", 0.1667, 0.8333, 0.3881], ["Ga", 0.0, 0.0, 0.3881], ["Ga", 0.1667, 0.3333, 0.3881], ["Ga", 0.3333, 0.6667, 0.3881], ["Ga", 0.3333, 0.1667, 0.3881], ["Ga", 0.5, 0.5, 0.3881], ["Ga", 0.6667, 0.8333, 0.3881], ["Ga", 0.5, 0.0, 0.3881], ["Ga", 0.6667, 0.3333, 0.3881], ["Ga", 0.8333, 0.6667, 0.3881], ["Ga", 0.8333, 0.1667, 0.3881], ["N", 0.1667, 0.6667, 0.374], ["N", 0.3333, 1.0, 0.374], ["N", 0.1667, 0.1667, 0.374], ["N", 0.3333, 0.5, 0.374], ["N", 0.5, 0.8333, 0.374], ["N", 0.5, 0.3333, 0.374], ["N", 0.6667, 0.6667, 0.374], ["N", 0.8333, 1.0, 0.374], ["N", 0.6667, 0.1667, 0.374], ["N", 0.8333, 0.5, 0.374], ["N", 0.0, 0.8333, 0.374], ["N", 1.0, 0.3333, 0.374], ["H", 0.3333, 1.0, 0.3516], ["H", 0.1667, 0.1667, 0.3516], ["H", 0.3333, 0.5, 0.3516], ["H", 0.5, 0.8333, 0.3516], ["H", 0.6667, 0.6667, 0.3516], ["H", 0.6667, 0.1667, 0.3516], ["H", 0.8333, 0.5, 0.3516], ["H", 0.0, 0.8333, 0.3516], ["H", 1.0, 0.3333, 0.3516], ["Ga", 0.0016, 0.5064, 0.9976], ["Ga", 0.1721, 0.8466, 0.0001], ["Ga", 0.0029, 0.0047, 0.0008], ["Ga", 0.1677, 0.3291, 0.997], ["Ga", 0.3287, 0.669, 0.0012], ["Ga", 0.3375, 0.1699, 0.0], ["Ga", 0.4977, 0.5001, 0.0089], ["Ga", 0.6638, 0.8316, 0.9997], ["Ga", 0.5003, 0.9973, 0.9984], ["Ga", 0.6691, 0.3445, 0.9951], ["Ga", 0.8398, 0.6747, 0.001], ["Ga", 0.8332, 0.1696, 0.0068], ["N", 0.1631, 0.672, 0.014], ["N", 0.3418, 0.0062, 0.0146], ["N", 0.1705, 0.1698, 0.0144], ["N", 0.3293, 0.4998, 0.0142], ["N", 0.5001, 0.8331, 0.0143], ["N", 0.504, 0.3361, 0.0149], ["N", 0.6677, 0.6678, 0.0145], ["N", 0.8301, 0.9997, 0.0142], ["N", 0.6659, 0.1725, 0.0121], ["N", 0.8352, 0.5037, 0.0131], ["N", 0.0016, 0.8393, 0.0153], ["N", 0.0031, 0.3378, 0.0125], ["Ga", 0.1653, 0.6676, 0.0568], ["Ga", 0.3343, 0.0003, 0.0571], ["Ga", 0.1677, 0.1674, 0.0569], ["Ga", 0.3306, 0.4997, 0.0579], ["Ga", 0.5, 0.8338, 0.057], ["Ga", 0.5007, 0.3313, 0.0579], ["Ga", 0.6688, 0.6684, 0.0582], ["Ga", 0.8332, 0.9986, 0.0578], ["Ga", 0.6642, 0.1674, 0.0567], ["Ga", 0.8335, 0.4997, 0.0562], ["Ga", 0.0009, 0.8342, 0.0576], ["Ga", 0.0025, 0.3362, 0.057], ["N", 0.0, 0.5, 0.0711], ["N", 0.1667, 0.8333, 0.0711], ["N", 0.0, 0.0, 0.0711], ["N", 0.1667, 0.3333, 0.0711], ["N", 0.3333, 0.6667, 0.0711], ["N", 0.3333, 0.1667, 0.0711], ["N", 0.5, 0.5, 0.0711], ["N", 0.6667, 0.8333, 0.0711], ["N", 0.5, 0.0, 0.0711], ["N", 0.6667, 0.3333, 0.0711], ["N", 0.8333, 0.6667, 0.0711], ["N", 0.8333, 0.1667, 0.0711], ["Ga", 0.0, 0.5, 0.1141], ["Ga", 0.1667, 0.8333, 0.1141], ["Ga", 0.0, 0.0, 0.1141], ["Ga", 0.1667, 0.3333, 0.1141], ["Ga", 0.3333, 0.6667, 0.1141], ["Ga", 0.3333, 0.1667, 0.1141], ["Ga", 0.5, 0.5, 0.1141], ["Ga", 0.6667, 0.8333, 0.1141], ["Ga", 0.5, 0.0, 0.1141], ["Ga", 0.6667, 0.3333, 0.1141], ["Ga", 0.8333, 0.6667, 0.1141], ["Ga", 0.8333, 0.1667, 0.1141], ["N", 0.1667, 0.6667, 0.1281], ["N", 0.3333, 1.0, 0.1281], ["N", 0.1667, 0.1667, 0.1281], ["N", 0.3333, 0.5, 0.1281], ["N", 0.5, 0.8333, 0.1281], ["N", 0.5, 0.3333, 0.1281], ["N", 0.6667, 0.6667, 0.1281], ["N", 0.8333, 1.0, 0.1281], ["N", 0.6667, 0.1667, 0.1281], ["N", 0.8333, 0.5, 0.1281], ["N", 0.0, 0.8333, 0.1281], ["N", 1.0, 0.3333, 0.1281], ["Ga", 0.1667, 0.6667, 0.1711], ["Ga", 0.3333, 1.0, 0.1711], ["Ga", 0.1667, 0.1667, 0.1711], ["Ga", 0.3333, 0.5, 0.1711], ["Ga", 0.5, 0.8333, 0.1711], ["Ga", 0.5, 0.3333, 0.1711], ["Ga", 0.6667, 0.6667, 0.1711], ["Ga", 0.8333, 1.0, 0.1711], ["Ga", 0.6667, 0.1667, 0.1711], ["Ga", 0.8333, 0.5, 0.1711], ["Ga", 0.0, 0.8333, 0.1711], ["Ga", 1.0, 0.3333, 0.1711], ["N", 0.0, 0.5, 0.1852], ["N", 0.1667, 0.8333, 0.1852], ["N", 0.0, 0.0, 0.1852], ["N", 0.1667, 0.3333, 0.1852], ["N", 0.3333, 0.6667, 0.1852], ["N", 0.3333, 0.1667, 0.1852], ["N", 0.5, 0.5, 0.1852], ["N", 0.6667, 0.8333, 0.1852], ["N", 0.5, 0.0, 0.1852], ["N", 0.6667, 0.3333, 0.1852], ["N", 0.8333, 0.6667, 0.1852], ["N", 0.8333, 0.1667, 0.1852], ["Ga", 0.0, 0.5, 0.2282], ["Ga", 0.1667, 0.8333, 0.2282], ["Ga", 0.0, 0.0, 0.2282], ["Ga", 0.1667, 0.3333, 0.2282], ["Ga", 0.3333, 0.6667, 0.2282], ["Ga", 0.3333, 0.1667, 0.2282], ["Ga", 0.5, 0.5, 0.2282], ["Ga", 0.6667, 0.8333, 0.2282], ["Ga", 0.5, 0.0, 0.2282], ["Ga", 0.6667, 0.3333, 0.2282], ["Ga", 0.8333, 0.6667, 0.2282], ["Ga", 0.8333, 0.1667, 0.2282], ["N", 0.1667, 0.6667, 0.2422], ["N", 0.3333, 1.0, 0.2422], ["N", 0.1667, 0.1667, 0.2422], ["N", 0.3333, 0.5, 0.2422], ["N", 0.5, 0.8333, 0.2422], ["N", 0.5, 0.3333, 0.2422], ["N", 0.6667, 0.6667, 0.2422], ["N", 0.8333, 1.0, 0.2422], ["N", 0.6667, 0.1667, 0.2422], ["N", 0.8333, 0.5, 0.2422], ["N", 0.0, 0.8333, 0.2422], ["N", 1.0, 0.3333, 0.2422], ["H", 0.3333, 1.0, 0.2646], ["H", 0.1667, 0.1667, 0.2646], ["H", 0.3333, 0.5, 0.2646], ["H", 0.5, 0.8333, 0.2646], ["H", 0.6667, 0.6667, 0.2646], ["H", 0.6667, 0.1667, 0.2646], ["H", 0.8333, 0.5, 0.2646], ["H", 0.0, 0.8333, 0.2646], ["H", 1.0, 0.3333, 0.2646], ["O", 0.1628, 0.9744, 0.7103], ["Lu", 0.1109, 0.793, 0.7981], ["O", 0.8309, 0.1445, 0.6578], ["Lu", 0.438, 0.4665, 0.7467], ["O", 0.8121, 0.8469, 0.7268], ["Lu", 0.1482, 0.4984, 0.6745], ["O", 0.5089, 0.8523, 0.8896], ["O", 0.6173, 0.4874, 0.7156], ["O", 0.7718, 0.6015, 0.8226], ["O", 0.1714, 0.3267, 0.9574], ["O", 0.0532, 0.1472, 0.7731], ["O", 0.8993, 0.2961, 0.7669], ["Lu", 0.0438, 0.9782, 0.7487], ["O", 0.0247, 0.4034, 0.8975], ["O", 0.1539, 0.327, 0.6563], ["O", 0.1803, 0.7127, 0.9046], ["Lu", 0.5433, 0.9095, 0.8101], ["Lu", 0.0404, 0.8066, 0.6788], ["O", 0.1736, 0.8936, 0.9617], ["O", 0.4135, 0.3151, 0.7828], ["O", 0.6758, 0.2046, 0.9046], ["Lu", 0.6829, 0.2416, 0.7501], ["N", 0.5357, 0.0466, 0.7725], ["O", 0.33, 0.8152, 0.7143], ["O", 0.8291, 0.6775, 0.6575], ["Lu", 0.652, 0.2026, 0.8589], ["O", 0.1575, 0.1911, 0.8891], ["O", 0.2851, 0.1438, 0.8369], ["Lu", 0.5467, 0.4704, 0.8141], ["O", 0.8686, 0.0441, 0.9015], ["O", 0.1282, 0.4901, 0.72], ["N", 0.0122, 0.5673, 0.6581], ["O", 0.931, 0.6557, 0.714], ["Lu", 0.4189, 0.121, 0.8023], ["Lu", 0.7995, 0.809, 0.812], ["Lu", 0.673, 0.1565, 0.6811], ["O", 0.1351, 0.8211, 0.8495], ["O", 0.0293, 0.8931, 0.9104], ["O", 0.9982, 0.0277, 0.9616], ["Lu", 0.1782, 0.0915, 0.9338], ["O", 0.0005, 0.1241, 0.7132], ["Lu", 0.0717, 0.2937, 0.742], ["Lu", 0.8366, 0.3858, 0.9233], ["O", 0.0044, 0.5127, 0.9564], ["O", 0.6119, 0.6229, 0.7764], ["O", 0.4985, 0.9904, 0.6577], ["O", 0.3301, 0.6542, 0.6552], ["Lu", 0.333, 0.8923, 0.8762], ["O", 0.6101, 0.3037, 0.8206], ["Lu", 0.044, 0.7299, 0.9348], ["Lu", 0.3441, 0.9886, 0.7362], ["Lu", 0.4794, 0.3061, 0.6914], ["O", 0.3534, 0.4453, 0.8323], ["O", 0.3803, 0.7322, 0.79], ["Lu", 0.6686, 0.5601, 0.9373], ["Lu", 0.7675, 0.6127, 0.8704], ["O", 0.5188, 0.1689, 0.7153], ["O", 0.8444, 0.7032, 0.9605], ["Lu", 0.448, 0.6146, 0.87], ["O", 0.0525, 0.5767, 0.8177], ["O", 0.2787, 0.6407, 0.8547], ["N", 0.0078, 0.9711, 0.659], ["O", 0.9974, 0.0465, 0.8272], ["Lu", 0.7147, 0.9146, 0.8715], ["N", 0.3572, 0.0887, 0.8982], ["O", 0.8583, 0.8259, 0.8576], ["N", 0.6638, 0.3654, 0.9542], ["O", 0.4785, 0.6775, 0.726], ["O", 0.933, 0.795, 0.778], ["Lu", 0.3632, 0.2623, 0.8743], ["O", 0.6455, 0.3245, 0.6576], ["Lu", 0.9627, 0.5114, 0.7405], ["Lu", 0.4771, 0.8135, 0.6831], ["O", 0.6522, 0.8268, 0.6577], ["Lu", 0.2303, 0.5383, 0.8129], ["Lu", 0.5055, 0.1488, 0.9352], ["O", 0.3413, 0.196, 0.6565], ["Lu", 0.2051, 0.2364, 0.8076], ["N", 0.2279, 0.9942, 0.7753], ["Lu", 0.0759, 0.9728, 0.8638], ["Lu", 0.9872, 0.2234, 0.8725], ["Lu", 0.8483, 0.8904, 0.9319], ["Lu", 0.811, 0.502, 0.6801], ["O", 0.3097, 0.6651, 0.9617], ["O", 0.8353, 0.4376, 0.8602], ["O", 0.1225, 0.6788, 0.7624], ["Lu", 0.8312, 0.9679, 0.6838], ["O", 0.8102, 0.3401, 0.7099], ["O", 0.2505, 0.4506, 0.7687], ["O", 0.3109, 0.3102, 0.7147], ["O", 0.3893, 0.5692, 0.9144], ["O", 0.3588, 0.1875, 0.9603], ["Lu", 0.6448, 0.8646, 0.7456], ["Lu", 0.4834, 0.7887, 0.9351], ["Lu", 0.1601, 0.1616, 0.6816], ["O", 0.6846, 0.7133, 0.9035], ["O", 0.5998, 0.7606, 0.8366], ["Lu", 0.8319, 0.4539, 0.8125], ["O", 0.7771, 0.4609, 0.7659], ["N", 0.7698, 0.1076, 0.845], ["Lu", 0.2944, 0.6622, 0.7471], ["O", 0.7374, 0.9403, 0.7875], ["O", 0.6548, 0.8035, 0.9595], ["O", 0.4632, 0.0095, 0.8386], ["O", 0.6625, 0.9904, 0.709], ["O", 0.0702, 0.3198, 0.8275], ["Lu", 0.7705, 0.6455, 0.7452], ["Lu", 0.0701, 0.5868, 0.8665], ["Lu", 0.1869, 0.492, 0.9329], ["O", 0.8382, 0.5707, 0.911], ["O", 0.508, 0.9813, 0.958], ["O", 0.5496, 0.4672, 0.8681], ["Lu", 0.8915, 0.1464, 0.8041]]}, "structure_after_r2scan": {"lattice_angstrom": [[9.567, 5.524, 0.0], [-9.567, 5.524, 0.0], [0.0, 0.0, 45.529]], "sites_fractional": [["Ga", 0.9979, 0.508, 0.6185], ["Ga", 0.1656, 0.8291, 0.6087], ["Ga", 0.9982, 0.9898, 0.6194], ["Ga", 0.1607, 0.3247, 0.6162], ["Ga", 0.3348, 0.6642, 0.6149], ["Ga", 0.3303, 0.1655, 0.6167], ["Ga", 0.499, 0.4977, 0.6087], ["Ga", 0.6653, 0.8314, 0.6179], ["Ga", 0.5002, 0.9952, 0.618], ["Ga", 0.6645, 0.3278, 0.6168], ["Ga", 0.831, 0.664, 0.619], ["Ga", 0.8358, 0.1606, 0.6183], ["N", 0.1693, 0.6644, 0.6005], ["N", 0.3344, 0.9996, 0.6028], ["N", 0.1624, 0.1601, 0.6021], ["N", 0.3298, 0.4937, 0.6015], ["N", 0.4999, 0.8309, 0.6018], ["N", 0.4996, 0.3301, 0.6018], ["N", 0.6668, 0.6655, 0.6024], ["N", 0.8344, 0.9945, 0.6027], ["N", 0.6667, 0.1626, 0.6032], ["N", 0.8276, 0.4971, 0.6027], ["N", 0.9963, 0.8249, 0.6014], ["N", 0.9973, 0.3355, 0.6035], ["Ga", 0.1664, 0.6644, 0.5582], ["Ga", 0.3355, 0.0015, 0.5591], ["Ga", 0.1651, 0.1652, 0.5598], ["Ga", 0.331, 0.4987, 0.5584], ["Ga", 0.5009, 0.8338, 0.5596], ["Ga", 0.5006, 0.3315, 0.5586], ["Ga", 0.6691, 0.6691, 0.5591], ["Ga", 0.8339, 0.9999, 0.5603], ["Ga", 0.6676, 0.1661, 0.5603], ["Ga", 0.8328, 0.5, 0.5601], ["Ga", 0.9976, 0.8328, 0.5588], ["Ga", 0.9985, 0.3334, 0.5605], ["N", 0.0, 0.5, 0.5452], ["N", 0.1667, 0.8333, 0.5452], ["N", 0.0, 0.0, 0.5452], ["N", 0.1667, 0.3333, 0.5452], ["N", 0.3333, 0.6667, 0.5452], ["N", 0.3333, 0.1667, 0.5452], ["N", 0.5, 0.5, 0.5452], ["N", 0.6667, 0.8333, 0.5452], ["N", 0.5, 0.0, 0.5452], ["N", 0.6667, 0.3333, 0.5452], ["N", 0.8333, 0.6667, 0.5452], ["N", 0.8333, 0.1667, 0.5452], ["Ga", 0.0, 0.5, 0.5022], ["Ga", 0.1667, 0.8333, 0.5022], ["Ga", 0.0, 0.0, 0.5022], ["Ga", 0.1667, 0.3333, 0.5022], ["Ga", 0.3333, 0.6667, 0.5022], ["Ga", 0.3333, 0.1667, 0.5022], ["Ga", 0.5, 0.5, 0.5022], ["Ga", 0.6667, 0.8333, 0.5022], ["Ga", 0.5, 0.0, 0.5022], ["Ga", 0.6667, 0.3333, 0.5022], ["Ga", 0.8333, 0.6667, 0.5022], ["Ga", 0.8333, 0.1667, 0.5022], ["N", 0.1667, 0.6667, 0.4881], ["N", 0.3333, 1.0, 0.4881], ["N", 0.1667, 0.1667, 0.4881], ["N", 0.3333, 0.5, 0.4881], ["N", 0.5, 0.8333, 0.4881], ["N", 0.5, 0.3333, 0.4881], ["N", 0.6667, 0.6667, 0.4881], ["N", 0.8333, 1.0, 0.4881], ["N", 0.6667, 0.1667, 0.4881], ["N", 0.8333, 0.5, 0.4881], ["N", 0.0, 0.8333, 0.4881], ["N", 1.0, 0.3333, 0.4881], ["Ga", 0.1667, 0.6667, 0.4451], ["Ga", 0.3333, 1.0, 0.4451], ["Ga", 0.1667, 0.1667, 0.4451], ["Ga", 0.3333, 0.5, 0.4451], ["Ga", 0.5, 0.8333, 0.4451], ["Ga", 0.5, 0.3333, 0.4451], ["Ga", 0.6667, 0.6667, 0.4451], ["Ga", 0.8333, 1.0, 0.4451], ["Ga", 0.6667, 0.1667, 0.4451], ["Ga", 0.8333, 0.5, 0.4451], ["Ga", 0.0, 0.8333, 0.4451], ["Ga", 1.0, 0.3333, 0.4451], ["N", 0.0, 0.5, 0.4311], ["N", 0.1667, 0.8333, 0.4311], ["N", 0.0, 0.0, 0.4311], ["N", 0.1667, 0.3333, 0.4311], ["N", 0.3333, 0.6667, 0.4311], ["N", 0.3333, 0.1667, 0.4311], ["N", 0.5, 0.5, 0.4311], ["N", 0.6667, 0.8333, 0.4311], ["N", 0.5, 0.0, 0.4311], ["N", 0.6667, 0.3333, 0.4311], ["N", 0.8333, 0.6667, 0.4311], ["N", 0.8333, 0.1667, 0.4311], ["Ga", 0.0, 0.5, 0.3881], ["Ga", 0.1667, 0.8333, 0.3881], ["Ga", 0.0, 0.0, 0.3881], ["Ga", 0.1667, 0.3333, 0.3881], ["Ga", 0.3333, 0.6667, 0.3881], ["Ga", 0.3333, 0.1667, 0.3881], ["Ga", 0.5, 0.5, 0.3881], ["Ga", 0.6667, 0.8333, 0.3881], ["Ga", 0.5, 0.0, 0.3881], ["Ga", 0.6667, 0.3333, 0.3881], ["Ga", 0.8333, 0.6667, 0.3881], ["Ga", 0.8333, 0.1667, 0.3881], ["N", 0.1667, 0.6667, 0.374], ["N", 0.3333, 1.0, 0.374], ["N", 0.1667, 0.1667, 0.374], ["N", 0.3333, 0.5, 0.374], ["N", 0.5, 0.8333, 0.374], ["N", 0.5, 0.3333, 0.374], ["N", 0.6667, 0.6667, 0.374], ["N", 0.8333, 1.0, 0.374], ["N", 0.6667, 0.1667, 0.374], ["N", 0.8333, 0.5, 0.374], ["N", 0.0, 0.8333, 0.374], ["N", 1.0, 0.3333, 0.374], ["H", 0.3333, 1.0, 0.3516], ["H", 0.1667, 0.1667, 0.3516], ["H", 0.3333, 0.5, 0.3516], ["H", 0.5, 0.8333, 0.3516], ["H", 0.6667, 0.6667, 0.3516], ["H", 0.6667, 0.1667, 0.3516], ["H", 0.8333, 0.5, 0.3516], ["H", 0.0, 0.8333, 0.3516], ["H", 1.0, 0.3333, 0.3516], ["Ga", 0.0005, 0.5081, 0.9966], ["Ga", 0.1733, 0.8436, 0.0013], ["Ga", 0.0022, 0.0052, 0.0008], ["Ga", 0.1677, 0.3319, 0.9965], ["Ga", 0.3305, 0.671, 0.0008], ["Ga", 0.3351, 0.1672, 0.999], ["Ga", 0.4974, 0.4986, 0.0084], ["Ga", 0.6632, 0.8314, 0.0], ["Ga", 0.5004, 0.9977, 0.9975], ["Ga", 0.669, 0.3488, 0.9942], ["Ga", 0.8433, 0.6785, 0.0015], ["Ga", 0.8333, 0.1686, 0.0059], ["N", 0.1635, 0.669, 0.0144], ["N", 0.3436, 0.0079, 0.0149], ["N", 0.1705, 0.1717, 0.014], ["N", 0.33, 0.5004, 0.0139], ["N", 0.5005, 0.8346, 0.0145], ["N", 0.5015, 0.3338, 0.0146], ["N", 0.6676, 0.667, 0.0147], ["N", 0.8295, 0.9992, 0.0147], ["N", 0.6672, 0.1742, 0.0116], ["N", 0.8358, 0.5057, 0.013], ["N", 0.0045, 0.8428, 0.0159], ["N", 0.0028, 0.3384, 0.012], ["Ga", 0.1652, 0.6668, 0.0567], ["Ga", 0.335, 0.0012, 0.0568], ["Ga", 0.168, 0.1677, 0.0564], ["Ga", 0.3306, 0.4998, 0.0574], ["Ga", 0.4999, 0.8343, 0.0568], ["Ga", 0.5003, 0.3306, 0.0573], ["Ga", 0.6686, 0.6682, 0.058], ["Ga", 0.8331, 0.9988, 0.0576], ["Ga", 0.6642, 0.1676, 0.056], ["Ga", 0.8336, 0.4998, 0.0558], ["Ga", 0.0012, 0.8348, 0.0577], ["Ga", 0.0023, 0.3363, 0.0564], ["N", 0.0, 0.5, 0.0711], ["N", 0.1667, 0.8333, 0.0711], ["N", 0.0, 0.0, 0.0711], ["N", 0.1667, 0.3333, 0.0711], ["N", 0.3333, 0.6667, 0.0711], ["N", 0.3333, 0.1667, 0.0711], ["N", 0.5, 0.5, 0.0711], ["N", 0.6667, 0.8333, 0.0711], ["N", 0.5, 0.0, 0.0711], ["N", 0.6667, 0.3333, 0.0711], ["N", 0.8333, 0.6667, 0.0711], ["N", 0.8333, 0.1667, 0.0711], ["Ga", 0.0, 0.5, 0.1141], ["Ga", 0.1667, 0.8333, 0.1141], ["Ga", 0.0, 0.0, 0.1141], ["Ga", 0.1667, 0.3333, 0.1141], ["Ga", 0.3333, 0.6667, 0.1141], ["Ga", 0.3333, 0.1667, 0.1141], ["Ga", 0.5, 0.5, 0.1141], ["Ga", 0.6667, 0.8333, 0.1141], ["Ga", 0.5, 0.0, 0.1141], ["Ga", 0.6667, 0.3333, 0.1141], ["Ga", 0.8333, 0.6667, 0.1141], ["Ga", 0.8333, 0.1667, 0.1141], ["N", 0.1667, 0.6667, 0.1281], ["N", 0.3333, 1.0, 0.1281], ["N", 0.1667, 0.1667, 0.1281], ["N", 0.3333, 0.5, 0.1281], ["N", 0.5, 0.8333, 0.1281], ["N", 0.5, 0.3333, 0.1281], ["N", 0.6667, 0.6667, 0.1281], ["N", 0.8333, 1.0, 0.1281], ["N", 0.6667, 0.1667, 0.1281], ["N", 0.8333, 0.5, 0.1281], ["N", 0.0, 0.8333, 0.1281], ["N", 1.0, 0.3333, 0.1281], ["Ga", 0.1667, 0.6667, 0.1711], ["Ga", 0.3333, 1.0, 0.1711], ["Ga", 0.1667, 0.1667, 0.1711], ["Ga", 0.3333, 0.5, 0.1711], ["Ga", 0.5, 0.8333, 0.1711], ["Ga", 0.5, 0.3333, 0.1711], ["Ga", 0.6667, 0.6667, 0.1711], ["Ga", 0.8333, 1.0, 0.1711], ["Ga", 0.6667, 0.1667, 0.1711], ["Ga", 0.8333, 0.5, 0.1711], ["Ga", 0.0, 0.8333, 0.1711], ["Ga", 1.0, 0.3333, 0.1711], ["N", 0.0, 0.5, 0.1852], ["N", 0.1667, 0.8333, 0.1852], ["N", 0.0, 0.0, 0.1852], ["N", 0.1667, 0.3333, 0.1852], ["N", 0.3333, 0.6667, 0.1852], ["N", 0.3333, 0.1667, 0.1852], ["N", 0.5, 0.5, 0.1852], ["N", 0.6667, 0.8333, 0.1852], ["N", 0.5, 0.0, 0.1852], ["N", 0.6667, 0.3333, 0.1852], ["N", 0.8333, 0.6667, 0.1852], ["N", 0.8333, 0.1667, 0.1852], ["Ga", 0.0, 0.5, 0.2282], ["Ga", 0.1667, 0.8333, 0.2282], ["Ga", 0.0, 0.0, 0.2282], ["Ga", 0.1667, 0.3333, 0.2282], ["Ga", 0.3333, 0.6667, 0.2282], ["Ga", 0.3333, 0.1667, 0.2282], ["Ga", 0.5, 0.5, 0.2282], ["Ga", 0.6667, 0.8333, 0.2282], ["Ga", 0.5, 0.0, 0.2282], ["Ga", 0.6667, 0.3333, 0.2282], ["Ga", 0.8333, 0.6667, 0.2282], ["Ga", 0.8333, 0.1667, 0.2282], ["N", 0.1667, 0.6667, 0.2422], ["N", 0.3333, 1.0, 0.2422], ["N", 0.1667, 0.1667, 0.2422], ["N", 0.3333, 0.5, 0.2422], ["N", 0.5, 0.8333, 0.2422], ["N", 0.5, 0.3333, 0.2422], ["N", 0.6667, 0.6667, 0.2422], ["N", 0.8333, 1.0, 0.2422], ["N", 0.6667, 0.1667, 0.2422], ["N", 0.8333, 0.5, 0.2422], ["N", 0.0, 0.8333, 0.2422], ["N", 1.0, 0.3333, 0.2422], ["H", 0.3333, 1.0, 0.2646], ["H", 0.1667, 0.1667, 0.2646], ["H", 0.3333, 0.5, 0.2646], ["H", 0.5, 0.8333, 0.2646], ["H", 0.6667, 0.6667, 0.2646], ["H", 0.6667, 0.1667, 0.2646], ["H", 0.8333, 0.5, 0.2646], ["H", 0.0, 0.8333, 0.2646], ["H", 1.0, 0.3333, 0.2646], ["O", 0.1666, 0.9721, 0.711], ["Lu", 0.1014, 0.7877, 0.8005], ["O", 0.8292, 0.1321, 0.6581], ["Lu", 0.4327, 0.4565, 0.7453], ["O", 0.8147, 0.8324, 0.7271], ["Lu", 0.1478, 0.4911, 0.6746], ["O", 0.504, 0.8648, 0.8877], ["O", 0.6227, 0.4723, 0.7172], ["O", 0.7554, 0.6067, 0.8241], ["O", 0.1742, 0.3364, 0.9562], ["O", 0.0493, 0.1416, 0.7733], ["O", 0.898, 0.2906, 0.7651], ["Lu", 0.0427, 0.9713, 0.7494], ["O", 0.0223, 0.415, 0.8958], ["O", 0.1527, 0.3188, 0.6563], ["O", 0.1756, 0.7166, 0.9046], ["Lu", 0.546, 0.9281, 0.8072], ["Lu", 0.0467, 0.7986, 0.6813], ["O", 0.184, 0.8837, 0.9636], ["O", 0.4098, 0.3222, 0.7838], ["O", 0.6862, 0.2059, 0.9082], ["Lu", 0.6803, 0.2482, 0.7499], ["N", 0.5369, 0.0761, 0.7749], ["O", 0.3174, 0.8059, 0.7127], ["O", 0.829, 0.6676, 0.659], ["Lu", 0.6176, 0.1865, 0.8639], ["O", 0.1684, 0.2153, 0.8878], ["O", 0.2597, 0.1422, 0.836], ["Lu", 0.5326, 0.4923, 0.8137], ["O", 0.8759, 0.0571, 0.8997], ["O", 0.1178, 0.4806, 0.7196], ["N", 0.0176, 0.5669, 0.658], ["O", 0.9395, 0.6462, 0.7169], ["Lu", 0.4052, 0.1265, 0.8029], ["Lu", 0.8057, 0.8251, 0.8135], ["Lu", 0.6749, 0.1436, 0.6831], ["O", 0.118, 0.8249, 0.8503], ["O", 0.0452, 0.9293, 0.9127], ["O", 0.9908, 0.0456, 0.9626], ["Lu", 0.1692, 0.1488, 0.934], ["O", 0.9986, 0.1122, 0.7125], ["Lu", 0.0639, 0.2818, 0.7407], ["Lu", 0.8332, 0.4061, 0.9193], ["O", 0.0003, 0.5177, 0.9556], ["O", 0.6075, 0.6264, 0.7728], ["O", 0.4993, 0.9839, 0.6578], ["O", 0.33, 0.6453, 0.6547], ["Lu", 0.3252, 0.893, 0.8742], ["O", 0.5674, 0.309, 0.8316], ["Lu", 0.0473, 0.753, 0.9338], ["Lu", 0.3488, 0.9839, 0.7374], ["Lu", 0.4841, 0.2985, 0.6908], ["O", 0.3384, 0.4654, 0.829], ["O", 0.4367, 0.7623, 0.7776], ["Lu", 0.6732, 0.5839, 0.9403], ["Lu", 0.7454, 0.6216, 0.872], ["O", 0.5188, 0.1587, 0.7144], ["O", 0.8569, 0.7231, 0.9621], ["Lu", 0.4279, 0.6286, 0.8659], ["O", 0.0126, 0.5618, 0.8204], ["O", 0.2668, 0.6673, 0.8482], ["N", 0.0101, 0.9594, 0.6591], ["O", 0.9805, 0.0554, 0.8292], ["Lu", 0.7103, 0.9288, 0.8702], ["N", 0.3991, 0.1129, 0.8923], ["O", 0.8527, 0.835, 0.86], ["N", 0.6577, 0.3798, 0.9538], ["O", 0.4672, 0.6554, 0.7207], ["O", 0.929, 0.7896, 0.7797], ["Lu", 0.3739, 0.2731, 0.8704], ["O", 0.6528, 0.3187, 0.6579], ["Lu", 0.9667, 0.5034, 0.7455], ["Lu", 0.4765, 0.803, 0.6832], ["O", 0.6502, 0.8164, 0.6574], ["Lu", 0.1985, 0.5395, 0.8089], ["Lu", 0.5043, 0.1536, 0.9349], ["O", 0.3437, 0.1935, 0.6558], ["Lu", 0.1983, 0.2514, 0.8069], ["N", 0.2216, 0.9783, 0.7753], ["Lu", 0.0705, 0.9869, 0.8644], ["Lu", 0.9835, 0.2349, 0.8703], ["Lu", 0.8517, 0.9062, 0.9306], ["Lu", 0.8169, 0.4936, 0.6821], ["O", 0.3205, 0.6682, 0.9615], ["O", 0.8147, 0.4472, 0.8671], ["O", 0.1364, 0.6484, 0.7717], ["Lu", 0.828, 0.9486, 0.6852], ["O", 0.8142, 0.3321, 0.7101], ["O", 0.2453, 0.444, 0.7675], ["O", 0.3137, 0.3007, 0.7137], ["O", 0.3718, 0.585, 0.9105], ["O", 0.3448, 0.1851, 0.959], ["Lu", 0.6304, 0.8291, 0.748], ["Lu", 0.4899, 0.7898, 0.9327], ["Lu", 0.161, 0.1519, 0.6816], ["O", 0.6732, 0.7339, 0.9062], ["O", 0.5994, 0.7697, 0.8357], ["Lu", 0.7939, 0.4412, 0.8185], ["O", 0.7758, 0.4568, 0.7701], ["N", 0.7577, 0.12, 0.8439], ["Lu", 0.2952, 0.6531, 0.7434], ["O", 0.7397, 0.9457, 0.7865], ["O", 0.6554, 0.801, 0.9603], ["O", 0.4446, 0.0026, 0.8364], ["O", 0.6559, 0.9685, 0.7099], ["O", 0.0613, 0.3299, 0.8256], ["Lu", 0.7734, 0.6359, 0.7466], ["Lu", 0.0566, 0.5965, 0.8664], ["Lu", 0.1802, 0.5078, 0.9316], ["O", 0.8343, 0.6005, 0.9124], ["O", 0.5122, 0.985, 0.9575], ["O", 0.5282, 0.4936, 0.8679], ["Lu", 0.8816, 0.1528, 0.803]]}, "definitions": "The barrier for holes is the channel's valence edge less the insulator's, and that for electrons is the insulator's conduction edge less the channel's. By our own rule, the glass's valence edge passes over one filled level for every 20 anions, which in oxides usually puts it 0.2 to 0.7 eV under the highest, and with nitrogen can put it further. Its conduction edge passes over up to as many empty levels that are spread over fewer than ten atoms.", "run_times": ["r²SCAN and HSE06 on the channel's crystal (4 atoms): 11 s on 16 vCPUs (Intel Xeon).", "melt, quench and vibrations of the glass with PET-MAD, 6 runs (102 atoms): 1,807 to 3,813 s each on 4 vCPUs (AMD EPYC).", "r²SCAN relaxation of the glass in the DFT code, 6 runs (102 atoms): 217 to 695 s each on 16 vCPUs (AMD EPYC).", "levels of the glass in the DFT code, once with HSE06 and twice with dielectric-dependent PBE0, 6 runs (102 atoms): 584 to 1,230 s each on 16 vCPUs (AMD EPYC, Intel Xeon).", "melt and quench of the insulator on the channel with PET-MAD, 10 runs (281 atoms): 1,352 to 1,628 s each on 16 vCPUs (AMD EPYC).", "r²SCAN relaxation of the stack in the DFT code, 10 runs (371 atoms): 505 to 1,163 s each on 16 vCPUs (AMD EPYC, Intel Xeon)."]}